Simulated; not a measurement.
{"formula": "BaSrAs6", "space_group": "Cm", "property": "electric field gradients and quadrupole couplings", "method": {"name": "r²SCAN+rVV10", "program": "dft", "known_error": "In our tests on 74 crystals, 83 quadrupole couplings of various elements lay typically 10% from the measured ones, and within 25% four times in five, though small ones can be far off."}, "notes": ["The gradients are for atoms at rest. Vzz is the tensor's principal value of largest size. A coupling is the size of eQVzz/h, for the isotope's tabulated quadrupole moment Q (Stone, IAEA, INDC(NDS)-0833, 2021). A site's number counts its element's sites in the structure's order."], "caution": "Some of these results are doubtful; see the notes after them.", "structure": {"cell": {"a": 9.909, "b": 7.727, "c": 5.959, "beta": 112.95}, "sites": [["Ba", "2a", 0, 0, 0], ["Sr", "2a", 0.3268, 0, 0.6703], ["As", "2a", 0.664, 0, 0.1252], ["As", "2a", 0.6623, 0, 0.5406], ["As", "4b", 0.0244, 0.2366, 0.5279], ["As", "4b", 0.3027, 0.2302, 0.152]], "relaxed_in": "r²SCAN+rVV10", "starting_structure": "a calculated one from the Open Quantum Materials Database"}, "values": {"sites": {"Ba": {"Vzz_1e21_V_per_m2": 4.51, "asymmetry": 0.98, "isotope": "137Ba", "quadrupole_coupling_size_MHz": 25.7, "highest_NQR_line_MHz": 14.8}, "Sr": {"Vzz_1e21_V_per_m2": 2.45, "asymmetry": 0.74, "isotope": "87Sr", "quadrupole_coupling_size_MHz": 18.1, "highest_NQR_line_MHz": 2.88}, "As1": {"Vzz_1e21_V_per_m2": -16.5, "asymmetry": 0.16, "Vzz_axis": "at 67° to its shortest bond (to As)", "isotope": "75As", "quadrupole_coupling_size_MHz": 124, "highest_NQR_line_MHz": 62.4}, "As2": {"Vzz_1e21_V_per_m2": -17.3, "asymmetry": 0.06, "Vzz_axis": "at 69° to its shortest bond (to As)", "isotope": "75As", "quadrupole_coupling_size_MHz": 130, "highest_NQR_line_MHz": 64.9}, "As3": {"Vzz_1e21_V_per_m2": -30.3, "asymmetry": 0.52, "Vzz_axis": "at 88° to its shortest bond (to As)", "isotope": "75As", "quadrupole_coupling_size_MHz": 228, "highest_NQR_line_MHz": 119}, "As4": {"Vzz_1e21_V_per_m2": -31.3, "asymmetry": 0.5, "Vzz_axis": "at 87° to its shortest bond (to As)", "isotope": "75As", "quadrupole_coupling_size_MHz": 235, "highest_NQR_line_MHz": 122}}}, "ground_state": {"method": "r²SCAN+rVV10", "program": "dft", "energy_above_hull_meV_per_atom": 8, "magnetic_order": "none"}, "notes_on_the_results": {"notes": ["By Löwdin's projections, As2's p orbital along the axis of Vzz holds 1.29 electrons, and the two across it 0.98 each on average; As3's p orbital along the axis of Vzz holds 1.52 electrons, and the two across it 1.01 each on average; As4's p orbital along the axis of Vzz holds 1.50 electrons, and the two across it 1.01 each on average. These counts move charge from anions to cations, so they compare only between sites with like neighbours, and to about 0.03 electron. In our tests such counts followed large changes of a gradient, but not always those of about 10%.", "At Ba and Sr, a coarser mesh of k-points may change the gradient by up to a quarter, or by 0.04 × 10²¹ V/m² where it is small.", "Where the asymmetry is near 1, Vzz's sign and axis say little."]}, "run_times": {"this_property": ["r²SCAN+rVV10 single point with electric field gradients, 2 runs (8 atoms): 29 s (972 k-points) and 53 s (1,960 k-points) on 16 vCPUs (AMD EPYC).", "r²SCAN+rVV10 single point (8 atoms, 441 k-points): 21 s on 16 vCPUs (AMD EPYC).", "Together these used 27 vCPU-minutes."]}}